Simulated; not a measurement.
{"step": "SiF3* → SiF2* + F*", "face": "ZrSi₂(021)", "about": "Part of a network of reactions for the thermal atomic layer deposition of ZrSi2 on itself. The slab was cut from the crystal at rev-vdW-DF2's lattice (a = 3.698, b = 14.789, c = 3.674 Å), and is 8.9 Å thick, with its lowest 56% of atoms held and Si outermost. In rev-vdW-DF2 it had the lowest surface energy, by only 2.8%, of 36 endings of 9 low-index faces that aren't polar, each in its smallest cell, at chemical potentials midway between those of the film's equilibria with its two neighbouring solids. In rev-vdW-DF2's tests of this slab with Cl, CO and an adatom, a finer k-mesh than the energies' moved an energy of adsorption by up to 0.02 eV (1.3%), a wider cell (where the site was the same) by 0.03 eV (2.3%), and more held layers by 0.10 eV (7.1%), where the percentages are of those energies' mean size. By rev-vdW-DF2's static energies this ending would take up more Si even at the film's Si-poor limit, so a lone fragment here binds to a face that would probably be partly covered.", "method": "Plane-wave PAW DFT in our DFT code. rev-vdW-DF2 made the structures and vibrations, from starts that learned potentials proposed, and r²SCAN+rVV10, optB88-vdW and RPBE are single points on those structures. optB88-vdW is close kin to rev-vdW-DF2, so their agreement shows little, and RPBE has no dispersion, so it binds large fragments too weakly. A star marks what is adsorbed. Each fragment is alone in its cell on a clean face, where a film that grows is crowded and rough. Energies are electronic, with no zero-point energy unless they say so. The slab is Zr18Si36, with its lowest 30 atoms held, in a cell of 0.92 nm² by 25 Å, with a dipole correction. Its k-mesh is 2×2 shifted for structures and 3×3 for energies, which are extrapolated from a Gaussian smearing of 0.2 eV. Each energy had a search for lower electronic states. rev-vdW-DF2's also tested for a magnet, and the other methods have spin only where it found one. Wavenumbers are with the slab held still, so by the reduced mass the stretch of a bond to one of its atoms is too low, by up to about half where that atom is much the lighter. Reactants and products are each at their lowest found, and apart, from runs that aren't among those timed here. Atoms count as bonded within 1.22 times the sum of their covalent radii plus 0.1 Å, and hollows of different stacking aren't told apart.", "search": "The learned potential PET-MAD began 18 scans and 40 guesses with the bonds half made, and refined the lowest, which it also tried at 24 other places. Another learned potential climbed from 32 copies of the lowest tops. DFT tried 4 of the lowest paths, and a lower one may exist. Moves between sites and conformers are taken to be faster than the step. One calculator jumped between all these structures, which is the likely cause of any warning on its trajectory's energy.", "known_errors": ["Against 15 barriers of small molecules on Ru, Rh, Ir and NiAl, derived from measurements (three are those of functionals that match molecular beams, one of them RPBE), the mean absolute error was 0.41 eV (46% of the mean size) in rev-vdW-DF2, 0.50 (55%) in r²SCAN+rVV10, 0.35 (39%) in optB88-vdW and 0.16 (18%) in RPBE. On average rev-vdW-DF2 put the 7 from the gas 0.56 eV (77%) too low, the 5 splittings on the surface 0.29 eV (31%) too low and the 3 recombinations 0.28 eV (22%) too high. In rev-vdW-DF2, 29 differences between them of over 0.2 eV (0.87 on average) were 58% off, and 86% had the right sign. So rev-vdW-DF2 missed our pass mark (0.2 eV and 25%, with differences under 50% off and 85% right in sign). RPBE met it. Trends between faces are barely tested. No measured case had a halogen, a precursor or a large ligand, or was on Mo or a silicide.", "A random 162 steps were searched again on PET-MAD alone, about three times as hard and from another seed. In rev-vdW-DF2 its top was over 0.1 eV lower (about 14% of a typical barrier) in 24, and that much higher in 11. Only 10 of the lower ones were converged saddles that lead to the products, and those were at most 0.5 eV lower.", "As a test of the program alone, VASP made r²SCAN+rVV10 single points on the same structures for 1099 steps of smaller fragments without spin. Its barriers differed from our DFT code's by a mean 0.004 eV (0.6% of their mean size), and by at most 0.03."], "outcome": "The top is a saddle that was converged on DFT's forces, with a negative curvature along its mode. DFT relaxations from its two sides gave the structures before and after it. Those could stop at 0.05 eV/Å, so either may be a shelf and no true minimum.", "top_above_the_reactants_eV": {"rev-vdW-DF2": 1.04, "r²SCAN+rVV10": 1.27, "optB88-vdW": 1.06, "RPBE": 1.08, "range": "0.23 eV, 21% of their mean size (0.23 eV without RPBE)"}, "reaction_energy_eV": {"rev-vdW-DF2": 0.05, "r²SCAN+rVV10": 0.04, "optB88-vdW": 0.12, "RPBE": 0.03, "range": "0.09 eV, of values near zero (0.08 eV without RPBE)", "signs": "too near zero to tell"}, "rates": {"about": "By transition-state theory, at kT/h over the highest in free energy of the top and the two sides, with no tunnelling, diffusion or count of equivalent paths. Where two fragments meet, a constant is per site, and is to be multiplied by both coverages. The adsorbate's atoms vibrate harmonically on a rigid slab, with imaginary modes and those under 50 cm⁻¹ raised to that, which understates the entropy of what is loosely bound.", "°C": [200, 300, 400], "forward": {"rev-vdW-DF2_zero_point_change_to_the_top_eV": -0.04, "rev-vdW-DF2_prefactor_over_the_top_at_300_°C_per_s": "6.6e+12", "log10_rate_constant_per_s": {"rev-vdW-DF2": [2.1, 4.1, 5.4], "r²SCAN+rVV10": [-0.3, 2.1, 3.7], "optB88-vdW": [1.9, 3.9, 5.2], "RPBE": [1.8, 3.7, 5.1], "range": [2.4, 2.0, 1.7], "range_without_RPBE": [2.4, 2.0, 1.7]}}, "backward": {"rev-vdW-DF2_zero_point_change_to_the_top_eV": -0.01, "rev-vdW-DF2_prefactor_over_the_top_at_300_°C_per_s": "9.1e+12", "log10_rate_constant_per_s": {"rev-vdW-DF2": [2.5, 4.3, 5.6], "r²SCAN+rVV10": [0.0, 2.3, 3.9], "optB88-vdW": [3.0, 4.8, 6.0], "RPBE": [1.9, 3.9, 5.3], "range": [3.0, 2.5, 2.1], "range_without_RPBE": [3.0, 2.5, 2.1]}}}, "in_rev-vdW-DF2": {"apart": {"SiF3*": "F to 1 Zr; Si to 1 Si and 1 Zr", "F*": "F to 1 Si and 1 Zr", "SiF2*": "Si to 2 Si and 1 Zr"}, "along_the_path": {"before": {"eV_against_the_top_on_the_structures_mesh": -0.14, "parting_Si2–F4_Å": 1.76, "bonded": "Si to 1 Si and 1 Zr; F to 1 Si"}, "top": {"eV_against_the_top_on_the_structures_mesh": 0.0, "parting_Si2–F4_Å": 2.34, "bonded": "Si to 1 Zr; F to 1 Si"}, "after": {"eV_against_the_top_on_the_structures_mesh": -0.07, "parting_Si2–F4_Å": 3.0, "bonded": "Si to 1 Si and 1 Zr; F to 1 Si"}}, "at_the_top": {"bonds_to_the_slab_Å": {"Si2–Zr(s)": [2.64], "F4–Si(s)": [1.71]}, "own_bonds_Å": {"F1–Si2": 1.6, "Si2–F3": 1.61}, "bader_charge_e": -0.94, "bader_charges_e": {"F1": -0.85, "Si2": 1.65, "F3": -0.86, "F4": -0.88}, "work_function_eV": {"clean": 4.95, "with_it": 5.35}, "d_band_centre_of_the_bonded_atoms_when_clean_eV": 1.3, "largest_move_of_a_slab_atom_Å": 0.1, "wavenumbers_cm-1": "90i 44 79 95 130 147 166 238 357 496 821 860", "structure_Å": "F1 0.00 0.00 2.67; Si2 0.78 0.52 1.37; F3 1.97 1.39 2.02; F4 2.30 -1.25 1.24; Zr(s) 0.05 0.31 -1.15; Si(s) 2.33 -1.21 -0.47"}}, "run_times": ["a search for a fragment's poses with the learned potential PET-MAD (58 atoms): 311 s on 16 vCPUs (AMD EPYC).", "a search for a step's saddles with the learned potential PET-MAD (58 atoms): 678 s on 16 vCPUs (AMD EPYC).", "rev-vdW-DF2 search for a saddle and its ends in our DFT code, with the learned potential PET-MAD choosing the steps, 2 runs (58 atoms): 153 to 474 s each on 16 vCPUs (AMD EPYC).", "rev-vdW-DF2 relaxation of a slab in our DFT code (54 atoms): 18 s on 16 vCPUs (AMD EPYC).", "rev-vdW-DF2 single point on a slab in our DFT code, with a search for lower electronic states, 3 runs (54 to 58 atoms): 11 to 321 s each on 16 vCPUs (AMD EPYC, Intel Xeon).", "r²SCAN+rVV10 single point on a slab in our DFT code, with a search for lower electronic states, 2 runs (54 to 58 atoms): 105 to 176 s each on 16 vCPUs (Intel Xeon).", "optB88-vdW single point on a slab in our DFT code, with a search for lower electronic states, 2 runs (54 to 58 atoms): 50 to 66 s each on 16 vCPUs (Intel Xeon).", "RPBE single point on a slab in our DFT code, with a search for lower electronic states, 2 runs (54 to 58 atoms): 16 to 17 s each on 16 vCPUs (AMD EPYC).", "searches for saddles and their ends with a learned potential, and not DFT (58 atoms): 9 s on one shared H100.", "rev-vdW-DF2 force constants of an adsorbate by finite differences in our DFT code (58 atoms): 171 s on 16 vCPUs (AMD EPYC)."]}